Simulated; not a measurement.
{"film": "amorphous In–Sn oxide (In:Sn = 5:1)", "defect": "one added H", "series": "Added H atoms in amorphous In–Sn oxide (In:Sn = 5:1), from site to site", "method": "Plane-wave PAW DFT in our DFT code, at the one k-point (¼, ¼, ¼) and at the film's own fixed lattice. r²SCAN found the structures, with the middle of a smooth cutoff at 330 eV in the searches and then at 540 eV. HSE06, DD-PBE0 and HISS are single points at those structures, at 510 eV. DD-PBE0 has 1/ε∞ = 0.242 of exact exchange, by the film's calculated ε∞, and HISS is a double range-separated hybrid. An even number of electrons was relaxed without spin, and then tested for a lower magnetic state in r²SCAN, but in the hybrids only at saddles with a narrow gap. \"HSE06, relaxed\" is no single point, but has each structure converged again in HSE06. At each charge DFT relaxed starting structures about the site, and for a full shell that stayed there a learned potential proposed more. The lowest form at the site was taken, which needn't be the lowest in the cell. Where hops were searched, it then settled, step by step, into any lower minimum that it reaches with its electrons kept, either over less than 0.2 eV or, if that minimum is no hop away, by a way no higher than its lowest hop. Values are for the settled form unless they say otherwise. H was searched throughout one sphere, of radius 3.5 Å about an O, so its forms lie at different places. At +1 it's a hydroxyl. At −1 it was searched as H⁻ on metal, and separately as a hydroxyl beside two electrons that metals trap within 4.2 Å of the H, and a level takes the lower of those in each method unless it says otherwise. That second search mostly began by drawing two metals together as the O between them made way, or by making room for a lone pair on any Sn, Sb or Ge. It had no learned potential, hops or settling, so how fast its form arises is unknown, and charge 0 wasn't started from it. A hop moves an O or H by over 1.5 Å to another site, or changes what an H is bonded to. It keeps any trapped electrons at every minimum and saddle on its way, and in r²SCAN has a barrier back of at least 0.15 eV. Its barrier is r²SCAN's highest saddle over the start, with no zero-point energy or correction for images. Where it has several, those within 0.1 eV of that one were tested too, and some lower ones, as where its prefactor is large. Its rate adds the waiting time over any of them that lengthens the wait by a quarter or more in some method. An untested one may still be the slowest. A rate is along that one way, and counts no time in any minimum but the start. A hop's end may fall further. A single hop may be undone, so these aren't the activation energies of diffusion. Climbing-image nudged elastic bands (NEBs) ran towards the likeliest neighbouring minima. A saddle was sought at each hump, and any that converged was relaxed down both sides, until saddles, or NEBs with no hump, joined the two ends, or a few rounds had run. The lowest hops found are given, with each sort of end in turn. Rates are from harmonic transition-state theory with quantum modes and no thermal expansion, times Skodje and Truhlar's tunnelling factor for a parabolic barrier. A prefactor is one saddle's rate divided by exp(−barrier/kT), so it includes the zero-point energy, which the barrier leaves out. Every method's rate has r²SCAN's prefactor, in which any other mode within 15 cm⁻¹ of zero counts as 15. The modes are the whole cell's, at the lower cutoff. Structures and charges are r²SCAN's. A metal counts as bonded to O and to H within 2.65 and 2.45 Å for In and 2.6 and 2.35 Å for Sn. A bond to O is broken or made if it passes that by 0.15 Å on both sides. Coordinates are in Å from the O, the vacant site, the H or the middle of two H.", "film's_making": "The film is modelled by 6 cubic and periodic cells of 155 atoms, with no surface and no hydrogen of their own. They're fully oxidised (In at +3, Sn at +4), so no cation dopes them, and they have no carriers. A learned potential cooled each from a melt, at 30 K/ps from 1,900 to 700 K, at no pressure. Its cations began mixed at random, and cells so small can't show whether they would separate. 3 more of this film's cells were dropped for beginning to crystallise. r²SCAN relaxed the cells to zero pressure, though a cube keeps a shear stress, mostly of 1 to 2 GPa, and aged them: it put a vacancy (neutral, and +2) or a proton at each O, or a hydride beside each metal atom, relaxed, undid that and relaxed again, and kept forms that were over 0.04 eV lower with no O–O or metal–metal bond. A wider search can still find lower ones. A sputtered or ALD film isn't made so, and its structure may differ.", "known_errors": "A random sample of defects was repeated, across some tens of amorphous oxides of In or Sn with various other cations. At the same structures, 55 r²SCAN barriers differed in VASP by 0.04 eV (root mean square; 5% of their mean). Against the RPA at the same structures, 227 barriers differed by 14% of their mean in r²SCAN, 8% in HSE06, 7% in DD-PBE0 and 18% in HISS (root mean squares). On average r²SCAN's were 7% lower, and HISS's 7% higher. The following tests are of the same methods in amorphous In–Ga–Zn oxides, and not in this film. At 34 sites r²SCAN's search was repeated with twice the effort and another seed. Of their 50 lowest barriers, 37 stayed within 0.05 eV. The rest moved by a median of 24%, and three several-fold, mostly as the defect began in another form. At the full cutoff and with opposite finite differences, 12 hops' r²SCAN prefactors moved by 0.08 of a decade (root mean square; 20%), but the harmonic approximation itself wasn't tested. Converged again in cells eight times as large, in r²SCAN at the lower cutoff, 61 barriers moved by 0.10 eV (root mean square; 12% of their mean), and most where the defect rearranges the film widely. Nine more had saddles whose filled level lay over r²SCAN's conduction edge or within 0.3 eV of it, and at least four of those ionised. Even with their electrons kept at the defect, the nine fell by 25% on average (17% in HSE06 at those structures), and two by over 75%. ", "lab_check": "Nothing that this method gives for defects in this film has been checked against measurements. Against six measured amorphous oxides with Sn or Mg, HSE06's gaps were on average 31% too narrow, and HISS's and DD-PBE0's 12 and 15% off (root mean squares). What follows is of the same method in oxides of In, Ga and Zn alone. We found no measurement of single hops in a film, or of H⁻'s, so only H⁺'s long-range diffusion was tested. For H⁺ in crystalline In₂O₃, HSE06's diffusivity at 450 °C was 6 times the measured one, within our bar of 30 times, but its activation energy was 44% (0.21 eV) too high, which misses our bar of 25%. In amorphous InGaZnO₄, HSE06's diffusivity (a geometric mean of eight cells) was off from four measured ones by a factor of 12 (from the logarithms' root mean square), within the bar of 30, being about 12 times too low at 100 °C and 19 times too high at 400. Its activation energy was 54% (0.44 eV) over the slope through those four, which misses the bar of 25%, and the other methods' were 46 to 68% over. The search was widened after the first comparison, in which HSE06 had a factor of 14 and 61%. The four are from one study, by way of a later paper's figure, of films rich in H whose ratio we took to be 1:1:1, and don't lie on one line: deuterium's slope up to 200 °C is 0.89 eV, and H's from 300 °C is 1.29. In crystalline ZnO, where we set no bar as measured slopes disagree, HSE06's diffusivity at 300 °C was about 85 times two measured ones, which traps may lower. Models of films' anneals and transistors' drift that were built on like calculations have missed their tests against measurements.", "cell": {"atoms": "In50 Sn10 O95", "side_Å": 12.66, "film's_density_g/cm³": 6.92}, "site": "cell 5, site 86, an O that was chosen at random, apart from its cell's others", "charges": [{"charge": "+1", "start": {"hydrogen_is": "a hydroxyl", "hydrogen": [{"nearest_O_Å": 0.974, "next_O_Å": 2.32, "between_those_O_Å": 2.78, "nearest_O's_metals": "In at 2.21 Å (5 O), In at 2.24 Å (5 O), In at 2.47 Å (5 O)", "Bader_charge_e": 0.58}]}, "search": "15 relaxations at neighbouring places, 38 NEBs and 51 saddles", "hops": [{"hop": "the proton moves to another O", "saddles_on_the_way": 2, "at_the_highest": "H turns on its O", "H_moves_Å": [3.0], "film's_change": {"furthest_move": "O by 0.54 Å", "move_over_0.5_Å": "1 O", "bonds_broken": "1 In–O"}, "saddle": {"its_unstable_mode_moves_most": "H", "hydrogen": [{"nearest_O_Å": 0.964, "next_O_Å": 2.28, "between_those_O_Å": 2.91, "nearest_O's_metals": "In at 2.11 Å (5 O), In at 2.13 Å (6 O)", "Bader_charge_e": 0.54}], "atoms_within_3.5_Å_of_the_moving_H_xyz": "H 0.00 0.00 0.00; O 0.31 0.38 -0.83; O 1.43 -0.68 1.65; In 1.60 -1.14 -1.52; In 0.60 2.42 -0.26; In -0.61 -1.14 2.20; O -2.26 -0.15 1.44; O -1.35 2.47 0.54; O -0.41 -2.00 -2.19; O 1.76 2.12 1.51; Sn -2.97 1.35 0.24; O -3.24 -0.17 -1.01; O 3.40 -0.32 -0.68", "imaginary_wavenumber_cm⁻¹": 395}, "end": {"hydrogen_is": "a hydroxyl", "hydrogen": [{"nearest_O_Å": 1.011, "next_O_Å": 1.55, "between_those_O_Å": 2.56, "nearest_O's_metals": "In at 2.12 Å (6 O), In at 2.19 Å (6 O), In at 2.41 Å (6 O)", "Bader_charge_e": 0.6}]}, "end_over_the_start_eV": {"r²SCAN": 0.11, "HSE06": 0.05, "DD-PBE0": 0.05, "HISS": -0.01, "HSE06, relaxed": 0.05}, "barrier_eV": {"r²SCAN": 0.44, "HSE06": 0.4, "DD-PBE0": 0.41, "HISS": 0.39, "HSE06, relaxed": 0.4}, "barrier's_range_across_methods": {"eV": 0.05, "percent_of_their_mean": 11}, "zero-point_change_eV": -0.01, "rates": {"100 °C": {"prefactor_THz": 6.3, "log10_of_the_rate_per_second": {"r²SCAN": 6.9, "HSE06": 7.4, "DD-PBE0": 7.3, "HISS": 7.5, "HSE06, relaxed": 7.3}, "range_in_decades": 0.6, "H's_rate_over_D's": 1.5}, "250 °C": {"prefactor_THz": 6.1, "log10_of_the_rate_per_second": {"r²SCAN": 8.6, "HSE06": 8.9, "DD-PBE0": 8.8, "HISS": 9.0, "HSE06, relaxed": 8.9}, "range_in_decades": 0.4, "H's_rate_over_D's": 1.4}, "400 °C": {"prefactor_THz": 6.1, "log10_of_the_rate_per_second": {"r²SCAN": 9.5, "HSE06": 9.8, "DD-PBE0": 9.7, "HISS": 9.8, "HSE06, relaxed": 9.8}, "range_in_decades": 0.3, "H's_rate_over_D's": 1.4}}}, {"hop": "the proton moves to another O", "saddles_on_the_way": 1, "H_moves_Å": [2.17], "film's_change": {"furthest_move": "O by 0.37 Å"}, "saddle": {"its_unstable_mode_moves_most": "H", "hydrogen": [{"nearest_O_Å": 1.252, "next_O_Å": 1.27, "between_those_O_Å": 2.51, "nearest_O's_metals": "Sn at 2.05 Å (5 O), In at 2.28 Å (6 O), In at 2.63 Å (6 O)", "Bader_charge_e": 0.6}], "atoms_within_3.5_Å_of_the_moving_H_xyz": "H 0.00 0.00 0.00; O -1.23 -0.05 -0.20; O 1.19 0.05 0.45; Sn -1.74 1.34 1.22; O 0.90 -2.04 -1.37; In -1.24 -2.29 -0.64; O -1.12 -0.12 2.49; In 0.89 -0.78 2.57; In 1.78 2.15 0.64; O -0.10 2.45 1.51; In 2.79 -1.10 -0.57; O -0.43 0.67 -3.05; O -1.80 -1.51 -2.52; In 0.34 -1.21 -3.24", "imaginary_wavenumber_cm⁻¹": 1244}, "end": {"hydrogen_is": "a hydroxyl", "hydrogen": [{"nearest_O_Å": 1.006, "next_O_Å": 1.73, "between_those_O_Å": 2.72, "nearest_O's_metals": "Sn at 2.10 Å (5 O), In at 2.23 Å (6 O), In at 2.47 Å (6 O)", "Bader_charge_e": 0.63}]}, "end_over_the_start_eV": {"r²SCAN": -0.1, "HSE06": -0.15, "DD-PBE0": -0.15, "HISS": -0.15, "HSE06, relaxed": -0.15}, "barrier_eV": {"r²SCAN": 0.78, "HSE06": 0.86, "DD-PBE0": 0.85, "HISS": 1.01, "HSE06, relaxed": 0.84}, "barrier's_range_across_methods": {"eV": 0.23, "percent_of_their_mean": 26}, "zero-point_change_eV": -0.15, "rates": {"100 °C": {"prefactor_THz": 1700.0, "log10_of_the_rate_per_second": {"r²SCAN": 4.6, "HSE06": 3.7, "DD-PBE0": 3.7, "HISS": 1.5, "HSE06, relaxed": 3.8}, "range_in_decades": 3.1, "H's_rate_over_D's": 7.9}, "250 °C": {"prefactor_THz": 260.0, "log10_of_the_rate_per_second": {"r²SCAN": 6.9, "HSE06": 6.2, "DD-PBE0": 6.2, "HISS": 4.7, "HSE06, relaxed": 6.3}, "range_in_decades": 2.2, "H's_rate_over_D's": 3.7}, "400 °C": {"prefactor_THz": 110.0, "log10_of_the_rate_per_second": {"r²SCAN": 8.2, "HSE06": 7.6, "DD-PBE0": 7.7, "HISS": 6.5, "HSE06, relaxed": 7.7}, "range_in_decades": 1.7, "H's_rate_over_D's": 2.7}}}, {"hop": "the proton moves to another O", "saddles_on_the_way": 2, "at_the_highest": "H turns on its O", "H_moves_Å": [2.89], "film's_change": {"furthest_move": "O by 0.89 Å", "move_over_0.5_Å": "3 O and 3 In", "bonds_broken": "4 In–O", "bonds_made": "4 In–O"}, "saddle": {"its_unstable_mode_moves_most": "H", "hydrogen": [{"nearest_O_Å": 0.969, "next_O_Å": 2.23, "between_those_O_Å": 2.82, "nearest_O's_metals": "In at 2.17 Å (6 O), In at 2.21 Å (6 O)", "Bader_charge_e": 0.56}], "atoms_within_3.5_Å_of_the_moving_H_xyz": "H 0.00 0.00 0.00; O -0.30 -0.12 -0.91; O 0.54 2.05 0.67; In 2.11 1.00 -0.23; In -2.47 -0.13 -0.45; O 2.29 -0.88 0.57; In 0.00 -2.22 -1.38; In -0.01 1.34 2.66; O 0.52 -0.62 3.04; O -2.64 -0.97 1.51; O 0.31 -3.18 0.52; O -2.13 -2.35 -0.68", "imaginary_wavenumber_cm⁻¹": 214}, "end": {"hydrogen_is": "a hydroxyl", "hydrogen": [{"nearest_O_Å": 0.982, "next_O_Å": 2.2, "between_those_O_Å": 2.78, "nearest_O's_metals": "In at 2.16 Å (6 O), In at 2.23 Å (6 O), In at 2.46 Å (5 O)", "Bader_charge_e": 0.6}]}, "end_over_the_start_eV": {"r²SCAN": 1.1, "HSE06": 1.11, "DD-PBE0": 1.11, "HISS": 1.2, "HSE06, relaxed": 1.11}, "barrier_eV": {"r²SCAN": 1.28, "HSE06": 1.27, "DD-PBE0": 1.27, "HISS": 1.33, "HSE06, relaxed": 1.26}, "barrier's_range_across_methods": {"eV": 0.06, "percent_of_their_mean": 5}, "zero-point_change_eV": -0.02, "rates": {"100 °C": {"prefactor_THz": 5.2, "log10_of_the_rate_per_second": {"r²SCAN": -4.6, "HSE06": -4.4, "DD-PBE0": -4.4, "HISS": -5.2, "HSE06, relaxed": -4.3}, "range_in_decades": 0.9, "H's_rate_over_D's": 1.2}, "250 °C": {"prefactor_THz": 5.0, "log10_of_the_rate_per_second": {"r²SCAN": 0.3, "HSE06": 0.5, "DD-PBE0": 0.5, "HISS": -0.1, "HSE06, relaxed": 0.5}, "range_in_decades": 0.6, "H's_rate_over_D's": 1.2}, "400 °C": {"prefactor_THz": 4.9, "log10_of_the_rate_per_second": {"r²SCAN": 3.1, "HSE06": 3.2, "DD-PBE0": 3.2, "HISS": 2.8, "HSE06, relaxed": 3.2}, "range_in_decades": 0.5, "H's_rate_over_D's": 1.2}}}]}, {"charge": "−1", "start": {"hydrogen_is": "H on metal", "hydrogen": [{"nearest_O_Å": 2.264, "its_metals": "In at 1.92 Å (5 O), In at 1.96 Å (4 O)", "Bader_charge_e": -0.42}]}, "search": "22 relaxations at neighbouring places, 11 NEBs and 14 saddles", "ionising": "It can give electrons to the conduction band, as it becomes a hydroxyl. In r²SCAN the lowest such way found has its top 0.41 eV over the start. That is only an upper bound, and has no rate, since the band lies well over its true edge at this k-point. That way is lower than any hop that was found at this charge, so in r²SCAN it would probably ionise first.", "hops": [{"hop": "H moves among the metals", "saddles_on_the_way": 2, "H_moves_Å": [3.9], "film's_change": {"furthest_move": "O by 1.07 Å", "move_over_0.5_Å": "1 O", "bonds_broken": "1 In–O"}, "saddle": {"its_unstable_mode_moves_most": "H", "hydrogen": [{"nearest_O_Å": 2.474, "its_metals": "In at 1.91 Å (4 O), In at 2.42 Å (5 O)", "Bader_charge_e": -0.39}], "atoms_within_3.5_Å_of_the_moving_H_xyz": "H 0.00 0.00 0.00; In -0.94 -0.29 -1.64; In -1.20 -0.82 1.94; O 0.40 -1.95 -1.47; O -1.07 1.75 -1.39; O 2.45 0.24 0.31; O -2.40 -0.64 -0.13; O 0.84 -1.38 1.90; In 1.93 -1.90 0.12; O -1.64 1.25 1.89; O 0.90 2.91 0.32; In 2.01 0.49 2.34; In 0.86 2.58 -1.80; In -3.04 1.37 0.34", "imaginary_wavenumber_cm⁻¹": 186}, "end": {"hydrogen_is": "H on metal", "hydrogen": [{"nearest_O_Å": 2.411, "its_metals": "In at 1.78 Å (4 O), In at 2.10 Å (4 O)", "Bader_charge_e": -0.41}]}, "end_over_the_start_eV": {"r²SCAN": 0.49, "HSE06": 0.56, "DD-PBE0": 0.56, "HISS": 0.64, "HSE06, relaxed": 0.55}, "barrier_eV": {"r²SCAN": 0.89, "HSE06": 0.99, "DD-PBE0": 0.99, "HISS": 1.13, "HSE06, relaxed": 0.97}, "barrier's_range_across_methods": {"eV": 0.24, "percent_of_their_mean": 24}, "zero-point_change_eV": -0.05, "rates": {"100 °C": {"prefactor_THz": 37.0, "log10_of_the_rate_per_second": {"HSE06": 0.2, "DD-PBE0": 0.2, "HISS": -1.7, "HSE06, relaxed": 0.5}, "range_in_decades": 2.2, "H's_rate_over_D's": 1.3}, "250 °C": {"prefactor_THz": 30.0, "log10_of_the_rate_per_second": {"HSE06": 3.9, "DD-PBE0": 3.9, "HISS": 2.6, "HSE06, relaxed": 4.2}, "range_in_decades": 1.6, "H's_rate_over_D's": 1.2}, "400 °C": {"prefactor_THz": 27.0, "log10_of_the_rate_per_second": {"HSE06": 6.0, "DD-PBE0": 6.0, "HISS": 5.0, "HSE06, relaxed": 6.2}, "range_in_decades": 1.2, "H's_rate_over_D's": 1.2}}, "notes": ["At the saddle, in r²SCAN, the highest filled level lies over the conduction edge or within 0.3 eV of it, so in a larger cell the band may take its electrons."]}, {"hop": "H moves among the metals", "saddles_on_the_way": 1, "H_moves_Å": [3.13], "film's_change": {"furthest_move": "O by 0.39 Å"}, "saddle": {"its_unstable_mode_moves_most": "H", "hydrogen": [{"nearest_O_Å": 1.971, "its_metals": "In at 1.84 Å (4 O), In at 1.91 Å (5 O)", "Bader_charge_e": -0.37}], "atoms_within_3.5_Å_of_the_moving_H_xyz": "H 0.00 0.00 0.00; In 0.17 1.51 1.04; In -0.95 0.17 -1.65; O 1.30 -1.40 -0.48; O -1.43 1.76 -0.33; O 1.75 0.16 1.64; In 0.77 -1.95 1.46; O -1.93 -1.60 -1.05; In 3.08 -0.37 -0.05; O -0.92 1.20 2.88; O -0.50 -1.52 3.05", "imaginary_wavenumber_cm⁻¹": 381}, "end": {"hydrogen_is": "H on metal", "hydrogen": [{"nearest_O_Å": 2.508, "its_metals": "In at 1.84 Å (5 O), In at 2.05 Å (4 O)", "Bader_charge_e": -0.42}]}, "end_over_the_start_eV": {"r²SCAN": 0.01, "HSE06": 0.01, "DD-PBE0": 0.01, "HISS": 0.01, "HSE06, relaxed": 0.0}, "barrier_eV": {"r²SCAN": 1.03, "HSE06": 1.02, "DD-PBE0": 1.03, "HISS": 1.09, "HSE06, relaxed": 1.01}, "barrier's_range_across_methods": {"eV": 0.08, "percent_of_their_mean": 7}, "zero-point_change_eV": 0.0, "rates": {"100 °C": {"prefactor_THz": 5.9, "log10_of_the_rate_per_second": {"r²SCAN": -1.2, "HSE06": -1.0, "DD-PBE0": -1.1, "HISS": -2.0, "HSE06, relaxed": -0.9}, "range_in_decades": 1.1, "H's_rate_over_D's": 1.3}, "250 °C": {"prefactor_THz": 6.3, "log10_of_the_rate_per_second": {"r²SCAN": 2.8, "HSE06": 3.0, "DD-PBE0": 2.9, "HISS": 2.3, "HSE06, relaxed": 3.0}, "range_in_decades": 0.7, "H's_rate_over_D's": 1.3}, "400 °C": {"prefactor_THz": 6.6, "log10_of_the_rate_per_second": {"r²SCAN": 5.1, "HSE06": 5.2, "DD-PBE0": 5.1, "HISS": 4.7, "HSE06, relaxed": 5.2}, "range_in_decades": 0.6, "H's_rate_over_D's": 1.3}}}]}], "note_on_the_runs": "A run of rough relaxations has up to four, with the time of all and the steps of the longest.", "run_times": ["rough r²SCAN relaxations of a search, in our DFT code, 10 runs (156 atoms): 215 to 948 s each on 4 vCPUs (AMD EPYC, Intel Xeon).", "rough r²SCAN bands, with their saddles and descents, in our DFT code, 49 runs (156 atoms): 220 to 5,291 s each on 4 vCPUs (AMD EPYC, Intel Xeon).", "r²SCAN saddle search and single point, in our DFT code, 6 runs (156 atoms): 204 to 966 s each on 8 vCPUs (AMD EPYC, Intel Xeon).", "single points in HSE06, DD-PBE0, HISS, with the search for lower states, in our DFT code, 10 runs (156 atoms): 36 to 89 s each on one H100.", "HSE06 saddle search and single point, in our DFT code, 5 runs (156 atoms): 27 to 38 s each on one H100.", "r²SCAN relaxation and single point, in our DFT code, 5 runs (156 atoms): 211 to 495 s each on 8 vCPUs (AMD EPYC, Intel Xeon).", "HSE06 relaxation and single point, in our DFT code, 5 runs (156 atoms): 21 to 25 s each on one H100.", "the whole cell's rough r²SCAN force constants, by finite differences, in our DFT code, 7 runs (156 atoms): 165 to 201 s each on one H100."]}